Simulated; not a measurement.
{"formula": "SrCaCr2O8", "space_group": "I-4m2", "property": "piezoelectric response", "method": {"name": "r²SCAN, from the Berry phases and stresses of strained cells, the Born charges and the vibrations at Γ, at 0 K", "program": "dft", "known_error": "In our tests of r²SCAN on three crystals like wurtzite, d₃₃ was 2 to 20% from the measured one, and a soft crystal's coefficients, or those whose electrons' and atoms' parts largely cancel, can be much further off."}, "notes": ["The coefficients are the independent ones of one domain, in Voigt's notation, with x along a and y in the plane of a and b. e is for a held strain, and d for a free crystal. Both change sign in the inverted crystal.", "The remaining notes are on the crystal's structure and ground state.", "In a chromate or an alkali metal's vanadate, the gap in r²SCAN can be too wide, as four were by 15 to 23% in our tests."], "structure": {"cell": {"a": 7.393, "c": 6.391}, "sites": [["Sr", "2a", 0, 0, 0], ["Ca", "2c", 0, 0.5, 0.25], ["Cr", "2b", 0, 0, 0.5], ["Cr", "2d", 0, 0.5, 0.75], ["O", "8i", 0.1786, 0, 0.653], ["O", "8i", 0.3262, 0, 0.0911]], "relaxed_in": "r²SCAN", "starting_structure": "a calculated one from the Alexandria database"}, "values": {"largest_longitudinal_e_C_per_m2": 0.1, "largest_longitudinal_d_pC_per_N": 1.6, "largest_shear_d_pC_per_N": 3.9, "size_of_hydrostatic_d_pC_per_N": 0.0, "largest_longitudinal_g_mV_m_per_N": 22.6, "largest_thickness_coupling_k2_percent": 0.1, "largest_shear_thickness_coupling_k2_percent": 0.7, "largest_clamped_film_e31f_C_per_m2": 0.16, "largest_harvesting_figure_GPa": 0.36, "e_C_per_m2": {"e15": 0.11, "e31": 0.04}, "d_pC_per_N": {"d15": 3.9, "d31": 0.3}, "elastic_constants_GPa": {"C11": 136, "C12": 19.2, "C13": 42.6, "C33": 185, "C44": 29.5, "C66": 3.8}}, "ground_state": {"method": "r²SCAN", "program": "dft", "energy_above_hull_meV_per_atom": 16, "magnetic_order": "none"}, "notes_on_the_results": {"notes": ["The longitudinal e is largest in size along (x, y, z) = (0.82, 0.00, 0.58), at +0.10 C/m². Of that, +0.01 comes from the electrons with the atoms held, and +0.09 from the atoms' shifts, to which the vibration at 904 cm⁻¹ (64% O and 36% Cr, by kinetic energy) gives +0.10.", "A plate's most nearly longitudinal thickness vibration has a coupling k² of up to 0.1%, with the plate's normal along (x, y, z) = (0.82, 0.00, 0.57). Along it, the static permittivity with the cell held is 8.0, and the stiffness against stretching is 126 GPa. A shear thickness vibration's k² is up to 0.7%, with the normal along a. Its motion is along (x, y, z) = (0.00, 0.00, 1.00), with an e of 0.11 C/m² in size and a stiffness at zero field of 29.5 GPa. The static permittivity along that normal is 7.2.", "In a film that its substrate holds in the plane, the transverse coefficient e₃₁,f, which is the charge on its faces for a stretch in the plane, is up to 0.16 C/m² in size, with the film's normal along (x, y, z) = (0.91, 0.00, 0.42). With that normal, e₃₁,f is −0.16 C/m² for a stretch along (x, y, z) = (−0.42, 0.00, 0.91), against −0.05 for one across that. Of the −0.16, −0.02 comes from the electrons with the atoms held, and −0.14 from the atoms' shifts, to which the vibration at 901 cm⁻¹ (67% O and 33% Cr, by kinetic energy) gives −0.17. The harvesting figure e₃₁,f²/ε is up to 0.36 GPa, with the normal along (x, y, z) = (0.91, 0.00, 0.41), where e₃₁,f is 0.15 C/m² in size and the film's relative permittivity is 7.6.", "In size, the largest longitudinal d is 1.6 pC/N, along (x, y, z) = (0.82, 0.00, 0.58). The largest voltage coefficient g of a plate with electrodes on its faces, which is d over the free crystal's permittivity, both along its normal, is 22.6 mV m/N, along (x, y, z) = (0.84, 0.00, 0.54). The largest shear coefficient of any cut is 3.9 pC/N in size, with the field along a, and the shear in a plane that contains the field. The crystal isn't polar, so an equal pressure on all sides gives no polarisation."]}, "run_times": {"this_property": ["r²SCAN DFPT Γ-point phonons, permittivity and Born charges with their ground state (12 atoms, 5×5×5 k-mesh, further k-points of its own for the field's response): 27 s on 16 vCPUs (AMD EPYC).", "r²SCAN single point with Berry-phase polarisation, 5 runs (12 atoms, 4×4×4 k-mesh): 10 to 13 s each on 4 vCPUs (AMD EPYC), summing to 57 s.", "Together these used 11 vCPU-minutes."]}}